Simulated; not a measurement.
{"material": "amorphous SiO₂/largely crystalline HfO₂ with an oxide layer of 50% C and 50% Dy", "family": "dipole layers between amorphous silica and largely crystalline hafnia", "design": {"dopant": "Dy", "codopant": "C", "share": 50}, "added_cations_1e14_per_cm2": {"C": 3.63, "Dy": 3.63}, "method": "Learned potentials made this structure. NEP89 quenched the two films, and PET-MAD relaxed them, and then, with every mass set to 25 u, melted the middle of the stack at 5000 K, held it at 3200 K for 4.5 ps, cooled it to 1400 K in 9 ps and then to 100 K, and relaxed it. r²SCAN in our DFT code at 500 eV (PAW, Γ point, dipole correction) then relaxed it for up to 12 steps, towards 0.12 eV/Å. Atoms tagged 0 stayed where the potentials put them, and those tagged 2 moved as one body. The undoped stacks' and crystalline oxides' values were calculated beforehand in our DFT code, with the same PAW files. A threshold shift is the vacuum step of a blank, which is the same stack with a layer of HfO₂, less this stack's. The learned potential is poor for open 4f shells, so it melted Y in place of Dy, and only the DFT relaxation tells the two apart. There Dy is trivalent, with its 4f electrons held in the core, so their levels are left out of the gap. In trials with C alone, no chain of bonds joined the silica to the hafnia in 12 of 16 cells. The shift of such a cell is that of two separate faces with the oxide between them, and not of a bonded gate stack. About half of the carbon was free CO₂.", "check_against_measurements": "This method missed its check: for six elements, differences between mean shifts were 0.32 V off, where 0.25 was allowed and predicting no change gives 0.44. That supports a large change's direction, and not its size. The other quantities are unchecked. No measured shift was compared for C. Measured with Dy alone, in other stacks: about −0.25 V from a 1 nm cap, of which an unknown share reached the interface (Van Elshocht et al., Journal of Vacuum Science and Technology B 27, 209, 2009).", "limits": "There is no silicon channel, gate metal or fixed charge, and the layer was put at the interface by hand. The potentials have no explicit long-range electrostatics. PET-MAD's energies favour large dipoles more than r²SCAN's do, so it probably exaggerates differences between layers. The slab's free faces can set its gap. The melt's height is fixed by an assumed volume for each oxide, which the added thickness mostly repeats.", "note": "This is one small glass. Its step scatters from glass to glass by 0.6 to 1.2 V, depending on the layer, so only the mean of many is a prediction. A state's shares are as our DFT code divides it among the atoms, and another division would give other shares.", "caution": "Some of these results are doubtful; see the notes after them.", "zero_of_the_shifts": "The blank only adds HfO₂ to HfO₂, which should shift nothing, yet its vacuum step lies 0.26 ± 0.05 V from that of the stack with no layer, for an unknown cause. So the zero of these shifts is unsure by about that much, and those from the blank were mostly more negative than the measured ones.", "threshold_shift_of_all_cells_V": {"mean": -0.302, "standard_error": 0.087, "cells": 124, "mean_from_the_stack_with_no_layer": -0.033}, "r2SCAN": {"vacuum_step_hafnia_less_silica_eV": -0.245, "slab_gap_eV": 4.33, "highest_filled_state_shares": {"O": 0.95, "Si": 0.0, "Hf": 0.04, "Dy": 0.0, "C": 0.0}, "lowest_empty_state_shares": {"O": 0.63, "Si": 0.19, "Hf": 0.06, "Dy": 0.09, "C": 0.03}, "threshold_shift_V": -0.809, "largest_force_left_eV_per_angstrom": 0.048, "dopants": {"C": {"effective_coordination_number": 2.69, "oxygen_bond_angstrom": 1.252, "share_of_its_oxygens_on_Si": 0.0, "share_of_its_oxygens_on_Hf": 0.45}, "Dy": {"effective_coordination_number": 6.02, "oxygen_bond_angstrom": 2.283, "share_of_its_oxygens_on_Si": 0.16, "share_of_its_oxygens_on_Hf": 0.68}}, "Si_O_Si_bridges": 46, "oxygens_on_one_Si": 4, "O_O_bonds": 0}, "structure_from_the_learned_potentials": {"cell_angstrom": [10.5, 10.5, 30.0], "elements": "O Si O O O Si Si Si Si O O Si O O Si O O Si O O O Si O O O O O Si Si Si O O O O O Si O Si O Si O O O Si Si O O O Si Si O O Si O Si O O O O O O Si O O Si O O O O O O Si Hf O O Hf O Hf O Hf O O Hf O Hf O O O O O Hf Hf Hf O O Hf O O O Hf O Hf O Hf O O O O Hf Hf Hf Hf O Hf O O O Hf O O O O O Hf O Hf O O O O Hf O O O O Hf O O O O O Hf O O Dy C C O O O Dy Dy O Dy O O O O O O C C O O O O", "tags": "0001011010000111101011011110001101000101110000011001111010000110010101112222112111222211111122212211222211112211122221122121221111122111212222111111111111111111111111", "positions_angstrom": [[9.705, 2.914, 5.379], [5.353, 4.503, 6.789], [2.316, 9.972, 5.903], [6.18, 3.412, 10.583], [0.91, 6.389, 7.719], [9.144, 6.052, 11.963], [5.144, 9.895, 13.68], [0.956, 6.766, 6.12], [1.497, 7.099, 11.937], [6.154, 0.969, 7.985], [7.594, 1.298, 5.817], [10.492, 2.656, 8.529], [0.578, 3.699, 7.433], [7.298, 8.54, 10.265], [4.664, 2.803, 10.713], [1.694, 7.278, 10.277], [2.365, 10.413, 10.435], [9.18, 1.547, 6.155], [4.995, 10.208, 10.334], [6.654, 5.392, 6.41], [1.332, 3.204, 11.588], [3.719, 0.209, 11.3], [1.204, 1.643, 8.907], [8.814, 9.579, 12.329], [7.988, 6.54, 12.932], [5.847, 0.638, 14.371], [9.7, 1.787, 12.113], [7.882, 5.614, 7.416], [3.874, 9.891, 6.44], [2.011, 6.292, 8.905], [10.402, 7.022, 12.394], [6.332, 6.135, 10.095], [5.508, 2.968, 6.272], [2.081, 5.607, 12.191], [10.183, 0.298, 5.806], [0.75, 9.684, 6.369], [4.953, 0.424, 5.737], [7.615, 7.076, 9.696], [9.308, 1.839, 7.754], [2.29, 4.43, 11.133], [10.276, 10.418, 10.296], [3.847, 4.112, 11.107], [0.666, 5.363, 5.297], [6.073, 1.426, 6.419], [3.725, 6.947, 6.602], [9.153, 5.271, 6.571], [5.13, 4.514, 8.41], [1.954, 4.827, 9.582], [10.213, 3.192, 11.457], [10.303, 4.247, 6.112], [4.221, 5.457, 6.145], [9.847, 3.229, 9.884], [1.106, 0.093, 9.362], [7.65, 0.536, 10.906], [6.319, 4.622, 9.507], [3.804, 10.355, 8.004], [10.218, 10.308, 17.153], [2.442, 7.147, 5.666], [4.506, 8.368, 6.365], [0.769, 9.697, 8.002], [0.193, 8.203, 5.903], [7.286, 9.546, 11.506], [3.815, 9.999, 12.718], [7.91, 7.113, 8.066], [4.909, 0.551, 8.954], [2.063, 8.056, 13.086], [7.689, 4.542, 8.637], [4.294, 2.017, 9.345], [3.37, 6.848, 8.199], [4.192, 1.704, 11.796], [8.914, 6.413, 10.396], [9.228, 0.423, 11.398], [0.908, 6.526, 24.265], [0.9, 2.524, 22.696], [0.908, 5.049, 22.881], [4.406, 1.272, 24.277], [6.256, 1.148, 20.865], [6.162, 10.196, 19.368], [2.658, 5.375, 24.697], [0.945, 7.591, 20.574], [4.111, 6.202, 18.894], [6.287, 9.184, 12.701], [6.156, 3.935, 23.171], [6.158, 0.124, 24.703], [0.905, 1.269, 24.276], [7.904, 10.302, 22.882], [1.045, 0.882, 19.382], [9.721, 6.432, 20.93], [2.686, 8.875, 20.922], [8.315, 6.593, 16.044], [2.632, 4.926, 19.478], [9.667, 10.171, 19.376], [7.907, 6.525, 24.267], [4.403, 7.772, 22.689], [0.906, 10.304, 22.875], [0.746, 2.389, 20.576], [2.655, 2.566, 24.651], [7.902, 2.525, 22.691], [2.66, 6.259, 20.98], [9.795, 5.101, 19.445], [6.159, 7.815, 24.645], [7.906, 1.273, 24.275], [4.407, 10.3, 22.888], [2.656, 3.933, 23.175], [8.724, 2.55, 16.736], [4.485, 8.887, 14.749], [2.643, 3.368, 21.024], [0.217, 8.979, 15.375], [6.156, 9.187, 23.173], [9.656, 9.19, 23.161], [4.825, 8.367, 16.801], [4.576, 2.41, 20.549], [9.676, 8.963, 21.054], [4.407, 6.52, 24.272], [2.65, 7.818, 24.642], [9.649, 2.569, 24.653], [7.902, 7.775, 22.682], [2.449, 8.476, 15.077], [6.116, 6.447, 20.632], [9.658, 5.38, 24.695], [4.406, 5.049, 22.882], [6.792, 8.117, 15.563], [9.657, 7.82, 24.632], [4.375, 7.493, 20.54], [4.403, 2.521, 22.692], [2.655, 9.186, 23.167], [4.264, 0.8, 19.438], [9.555, 1.158, 20.835], [5.924, 10.11, 17.239], [6.255, 3.668, 20.861], [7.887, 2.262, 20.53], [9.658, 0.125, 24.693], [6.157, 5.373, 24.695], [9.588, 3.716, 21.002], [6.085, 8.936, 21.023], [7.894, 7.485, 20.537], [2.652, 0.123, 24.696], [4.238, 3.661, 19.036], [7.906, 5.052, 22.88], [0.909, 7.774, 22.678], [6.153, 2.566, 24.646], [9.655, 3.937, 23.176], [4.611, 8.693, 18.849], [0.974, 6.171, 19.026], [6.035, 5.07, 18.896], [7.953, 3.05, 17.57], [7.175, 7.065, 16.241], [7.863, 0.907, 18.907], [4.803, 4.542, 14.275], [3.28, 7.108, 16.055], [2.59, 9.99, 18.805], [7.039, 1.013, 16.108], [9.535, 4.478, 12.144], [8.722, 8.081, 14.199], [0.694, 8.813, 19.027], [7.927, 8.922, 19.13], [6.249, 6.629, 17.051], [8.381, 3.509, 18.744], [6.673, 3.095, 17.398], [0.9, 3.712, 19.094], [5.806, 3.982, 14.398], [9.937, 9.827, 16.05], [3.008, 9.586, 16.692], [6.812, 3.413, 14.532], [8.105, 6.071, 19.022], [8.801, 10.09, 15.449]]}, "structure_after_r2SCAN": {"cell_angstrom": [10.5, 10.5, 30.0], "elements": "O Si O O O Si Si Si Si O O Si O O Si O O Si O O O Si O O O O O Si Si Si O O O O O Si O Si O Si O O O Si Si O O O Si Si O O Si O Si O O O O O O Si O O Si O O O O O O Si Hf O O Hf O Hf O Hf O O Hf O Hf O O O O O Hf Hf Hf O O Hf O O O Hf O Hf O Hf O O O O Hf Hf Hf Hf O Hf O O O Hf O O O O O Hf O Hf O O O O Hf O O O O Hf O O O O O Hf O O Dy C C O O O Dy Dy O Dy O O O O O O C C O O O O", "tags": "0001011010000111101011011110001101000101110000011001111010000110010101112222112111222211111122212211222211112211122221122121221111122111212222111111111111111111111111", "positions_angstrom": [[9.705, 2.914, 5.379], [5.353, 4.503, 6.789], [2.316, 9.972, 5.903], [6.199, 3.392, 10.576], [0.91, 6.389, 7.719], [9.165, 5.947, 11.883], [5.187, 9.713, 13.64], [0.956, 6.766, 6.12], [1.482, 7.065, 11.882], [6.154, 0.969, 7.985], [7.594, 1.298, 5.817], [10.492, 2.656, 8.529], [0.578, 3.699, 7.433], [7.418, 8.511, 10.248], [4.688, 2.779, 10.73], [1.653, 7.266, 10.235], [2.389, 10.417, 10.432], [9.18, 1.547, 6.155], [5.013, 10.191, 10.314], [6.654, 5.392, 6.41], [1.386, 3.149, 11.544], [3.752, 0.174, 11.307], [1.204, 1.643, 8.907], [8.878, 9.507, 12.344], [7.962, 6.428, 12.782], [5.907, 0.416, 14.374], [9.781, 1.72, 12.131], [7.882, 5.614, 7.416], [3.874, 9.891, 6.44], [2.011, 6.292, 8.905], [10.396, 6.936, 12.371], [6.365, 6.123, 10.102], [5.508, 2.968, 6.272], [2.07, 5.578, 12.144], [10.183, 0.298, 5.806], [0.75, 9.684, 6.369], [4.953, 0.424, 5.737], [7.665, 7.038, 9.694], [9.308, 1.839, 7.754], [2.316, 4.398, 11.103], [10.305, 10.38, 10.298], [3.874, 4.093, 11.108], [0.666, 5.363, 5.297], [6.073, 1.426, 6.419], [3.725, 6.947, 6.602], [9.153, 5.271, 6.571], [5.13, 4.514, 8.41], [1.99, 4.816, 9.558], [10.267, 3.119, 11.458], [10.303, 4.247, 6.112], [4.221, 5.457, 6.145], [9.853, 3.196, 9.894], [1.125, 0.089, 9.366], [7.7, 0.49, 10.952], [6.321, 4.612, 9.511], [3.804, 10.355, 8.004], [10.421, 10.021, 17.006], [2.442, 7.147, 5.666], [4.506, 8.368, 6.365], [0.769, 9.697, 8.002], [0.193, 8.203, 5.903], [7.364, 9.479, 11.514], [3.858, 9.935, 12.704], [7.91, 7.113, 8.066], [4.909, 0.551, 8.954], [2.076, 8.052, 12.962], [7.689, 4.542, 8.637], [4.296, 2.011, 9.355], [3.37, 6.848, 8.199], [4.235, 1.668, 11.804], [8.981, 6.318, 10.315], [9.278, 0.364, 11.429], [1.061, 6.048, 24.042], [1.052, 2.046, 22.474], [1.061, 4.571, 22.658], [4.559, 0.794, 24.054], [6.417, 0.692, 20.656], [6.291, 9.748, 19.177], [2.81, 4.897, 24.474], [1.094, 7.128, 20.352], [4.266, 5.752, 18.651], [6.308, 9.051, 12.615], [6.308, 3.457, 22.948], [6.311, -0.354, 24.48], [1.057, 0.791, 24.054], [8.057, 9.824, 22.66], [1.217, 0.43, 19.238], [9.871, 5.975, 20.714], [2.834, 8.402, 20.701], [8.415, 6.174, 15.782], [2.787, 4.469, 19.236], [9.818, 9.728, 19.176], [8.059, 6.047, 24.044], [4.555, 7.295, 22.466], [1.059, 9.826, 22.652], [0.887, 1.96, 20.365], [2.808, 2.088, 24.428], [8.054, 2.047, 22.468], [2.817, 5.782, 20.747], [9.944, 4.67, 19.226], [6.311, 7.337, 24.422], [8.058, 0.796, 24.052], [4.56, 9.822, 22.665], [2.809, 3.455, 22.952], [8.959, 2.208, 16.534], [4.574, 8.585, 14.602], [2.795, 2.919, 20.791], [0.304, 8.646, 15.25], [6.308, 8.709, 22.95], [9.808, 8.712, 22.938], [4.953, 7.938, 16.622], [4.726, 1.969, 20.337], [9.83, 8.498, 20.831], [4.559, 6.042, 24.049], [2.802, 7.34, 24.419], [9.801, 2.091, 24.43], [8.055, 7.297, 22.459], [2.535, 8.184, 14.988], [6.274, 5.982, 20.394], [9.81, 4.902, 24.472], [4.558, 4.571, 22.659], [6.888, 7.719, 15.392], [9.809, 7.342, 24.409], [4.529, 7.01, 20.327], [4.555, 2.043, 22.469], [2.807, 8.708, 22.944], [4.409, 0.353, 19.256], [9.672, 0.714, 20.583], [6.037, 9.665, 17.065], [6.406, 3.219, 20.624], [8.019, 1.83, 20.3], [9.81, -0.353, 24.47], [6.309, 4.896, 24.472], [9.728, 3.266, 20.777], [6.242, 8.461, 20.801], [8.045, 7.044, 20.314], [2.804, -0.355, 24.473], [4.406, 3.202, 18.807], [8.058, 4.574, 22.657], [1.061, 7.296, 22.455], [6.306, 2.088, 24.423], [9.807, 3.459, 22.953], [4.75, 8.241, 18.657], [1.128, 5.728, 18.798], [6.196, 4.621, 18.664], [8.154, 2.714, 17.323], [7.274, 6.633, 16.016], [7.941, 0.515, 18.61], [5.601, 4.161, 13.897], [3.373, 6.742, 15.84], [2.741, 9.546, 18.673], [7.186, 0.65, 16.091], [9.591, 4.403, 12.135], [8.833, 7.831, 14.131], [0.826, 8.366, 18.81], [8.084, 8.511, 18.923], [6.364, 6.17, 16.818], [8.503, 3.121, 18.537], [6.881, 2.791, 17.071], [1.041, 3.261, 18.87], [6.556, 3.512, 13.974], [10.07, 9.514, 15.94], [3.143, 9.222, 16.561], [7.512, 2.851, 14.056], [8.272, 5.671, 18.779], [8.904, 9.765, 15.399]]}, "notes_on_the_results": {"known_limit": "Where our DFT code holds a lanthanide's 4f shell in the core, it uses pslibrary's PAW files with an added f projector. That projector was set by agreement with VASP, so a repeat in VASP isn't wholly independent. "}, "run_times": ["melt and quench of 2 cells with the learned potential PET-MAD, 64 runs (166 atoms): 3,417 to 6,874 s each on 4 vCPUs (AMD EPYC, Intel Xeon).", "r²SCAN relaxation in our DFT code, 124 runs (166 atoms): 164 to 922 s each on 16 vCPUs (AMD EPYC, Intel Xeon).", "HSE06 single point in our DFT code, 4 runs (166 atoms): 474 to 797 s each on 16 vCPUs (AMD EPYC, Intel Xeon)."]}